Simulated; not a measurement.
{"formula": "K3LiP2O7", "space_group": "C222_1", "property": "infrared spectrum", "method": {"name": "r²SCAN, from the harmonic vibrations at Γ and the Born charges", "program": "dft", "known_error": "In our tests of r²SCAN on 200 measured infrared and Raman lines of 41 crystals, half of the frequencies were within 1.6% and nine in ten within 7%, soft ones worst, but no intensity was compared with a measurement."}, "notes": ["By symmetry, the optical modes are 18A, seen in Raman spectra alone; and 20B1 + 18B2 + 19B3, seen in both Raman and infrared spectra.", "Only a few kinds of bond are examined in naming a mode's motion, so it may also stretch others.", "The lines are at their harmonic, transverse frequencies. Stability away from Γ wasn't calculated. Intensities are areas, averaged over directions and for a mole of the formula as it's written. A relative one has the largest as 100, and is null where symmetry forbids the line. Brackets give the direction of the field that is absorbed. Only the main shares of the kinetic energy are given.", "The remaining notes are on the crystal's structure and ground state.", "The gap in r²SCAN is typically 20 to 30% too narrow, by our tests."], "caution": "Some of these results are doubtful; see the notes after them.", "values": {"infrared_active_lines": 57, "strongest_line_cm-1": 1097, "its_intensity_km_per_mol": 1034, "total_intensity_km_per_mol": 6238, "highest_polar_longitudinal_frequency_cm-1": 1181, "lines": [{"frequency_cm-1": 37, "symmetry": "B3 (∥ a)", "relative_intensity": 0, "raman_active": true, "kinetic_energy": "O 74%, K 24%", "motion": "bends P₂O₇ groups"}, {"frequency_cm-1": 52, "symmetry": "B1 (∥ c)", "relative_intensity": 0, "raman_active": true, "kinetic_energy": "O 50%, K 24%, P 23%", "motion": "shifts P₂O₇ groups"}, {"frequency_cm-1": 63, "symmetry": "A", "relative_intensity": null, "raman_active": true, "kinetic_energy": "O 43%, K 30%, P 24%", "motion": "shifts P₂O₇ groups"}, {"frequency_cm-1": 72, "symmetry": "B1 (∥ c)", "relative_intensity": 0, "raman_active": true, "kinetic_energy": "K 81%"}, {"frequency_cm-1": 85, "symmetry": "B1 (∥ c)", "relative_intensity": 0, "raman_active": true, "kinetic_energy": "O 64%, K 33%", "motion": "bends P₂O₇ groups"}, {"frequency_cm-1": 93, "symmetry": "A", "relative_intensity": null, "raman_active": true, "kinetic_energy": "K 79%, O 15%"}, {"frequency_cm-1": 96, "symmetry": "B1 (∥ c)", "relative_intensity": 1, "raman_active": true, "kinetic_energy": "O 81%", "motion": "turns P₂O₇ groups"}, {"frequency_cm-1": 100, "symmetry": "B2 (∥ b)", "relative_intensity": 4, "raman_active": true, "kinetic_energy": "O 51%, K 41%"}, {"frequency_cm-1": 102, "symmetry": "B3 (∥ a)", "relative_intensity": 0, "raman_active": true, "kinetic_energy": "K 56%, O 36%"}, {"frequency_cm-1": 111, "symmetry": "B3 (∥ a)", "relative_intensity": 0, "raman_active": true, "kinetic_energy": "O 56%, P 26%, K 16%"}, {"frequency_cm-1": 117, "symmetry": "B2 (∥ b)", "relative_intensity": 5, "raman_active": true, "kinetic_energy": "K 73%, O 19%"}, {"frequency_cm-1": 122, "symmetry": "A", "relative_intensity": null, "raman_active": true, "kinetic_energy": "O 48%, K 48%"}, {"frequency_cm-1": 125, "symmetry": "B2 (∥ b)", "relative_intensity": 0, "raman_active": true, "kinetic_energy": "K 68%, O 29%"}, {"frequency_cm-1": 125, "symmetry": "B1 (∥ c)", "relative_intensity": 0, "raman_active": true, "kinetic_energy": "K 93%"}, {"frequency_cm-1": 126, "symmetry": "B3 (∥ a)", "relative_intensity": 5, "raman_active": true, "kinetic_energy": "K 86%"}, {"frequency_cm-1": 132, "symmetry": "B2 (∥ b)", "relative_intensity": 2, "raman_active": true, "kinetic_energy": "K 86%"}, {"frequency_cm-1": 134, "symmetry": "A", "relative_intensity": null, "raman_active": true, "kinetic_energy": "K 70%, O 26%"}, {"frequency_cm-1": 136, "symmetry": "B3 (∥ a)", "relative_intensity": 2, "raman_active": true, "kinetic_energy": "K 61%, O 36%"}, {"frequency_cm-1": 142, "symmetry": "B3 (∥ a)", "relative_intensity": 0, "raman_active": true, "kinetic_energy": "O 59%, K 24%, P 16%"}, {"frequency_cm-1": 144, "symmetry": "B1 (∥ c)", "relative_intensity": 1, "raman_active": true, "kinetic_energy": "K 76%, O 23%"}, {"frequency_cm-1": 145, "symmetry": "A", "relative_intensity": null, "raman_active": true, "kinetic_energy": "K 76%, O 22%"}, {"frequency_cm-1": 154, "symmetry": "A", "relative_intensity": null, "raman_active": true, "kinetic_energy": "K 47%, O 39%"}, {"frequency_cm-1": 156, "symmetry": "B2 (∥ b)", "relative_intensity": 1, "raman_active": true, "kinetic_energy": "K 74%, O 22%"}, {"frequency_cm-1": 165, "symmetry": "B1 (∥ c)", "relative_intensity": 17, "raman_active": true, "kinetic_energy": "K 48%, O 41%"}, {"frequency_cm-1": 165, "symmetry": "B2 (∥ b)", "relative_intensity": 3, "raman_active": true, "kinetic_energy": "K 66%, O 26%"}, {"frequency_cm-1": 170, "symmetry": "B1 (∥ c)", "relative_intensity": 0, "raman_active": true, "kinetic_energy": "O 44%, K 41%"}, {"frequency_cm-1": 175, "symmetry": "B3 (∥ a)", "relative_intensity": 1, "raman_active": true, "kinetic_energy": "O 54%, K 29%", "motion": "turns P₂O₇ groups"}, {"frequency_cm-1": 184, "symmetry": "B1 (∥ c)", "relative_intensity": 0, "raman_active": true, "kinetic_energy": "K 54%, O 36%"}, {"frequency_cm-1": 188, "symmetry": "B2 (∥ b)", "relative_intensity": 2, "raman_active": true, "kinetic_energy": "O 51%, K 39%"}, {"frequency_cm-1": 191, "symmetry": "B3 (∥ a)", "relative_intensity": 13, "raman_active": true, "kinetic_energy": "K 64%, O 29%"}, {"frequency_cm-1": 192, "symmetry": "A", "relative_intensity": null, "raman_active": true, "kinetic_energy": "O 47%, K 45%"}, {"frequency_cm-1": 233, "symmetry": "A", "relative_intensity": null, "raman_active": true, "kinetic_energy": "O 85%", "motion": "bends P₂O₇ groups"}, {"frequency_cm-1": 239, "symmetry": "B2 (∥ b)", "relative_intensity": 0, "raman_active": true, "kinetic_energy": "O 81%", "motion": "bends P₂O₇ groups"}, {"frequency_cm-1": 321, "symmetry": "B3 (∥ a)", "relative_intensity": 0, "raman_active": true, "kinetic_energy": "O 87%", "motion": "bends P₂O₇ groups"}, {"frequency_cm-1": 324, "symmetry": "B1 (∥ c)", "relative_intensity": 0, "raman_active": true, "kinetic_energy": "O 87%", "motion": "bends P₂O₇ groups"}, {"frequency_cm-1": 339, "symmetry": "A", "relative_intensity": null, "raman_active": true, "kinetic_energy": "O 85%", "motion": "bends P₂O₇ groups"}, {"frequency_cm-1": 347, "symmetry": "B2 (∥ b)", "relative_intensity": 0, "raman_active": true, "kinetic_energy": "O 80%, P 17%", "motion": "bends P₂O₇ groups"}, {"frequency_cm-1": 350, "symmetry": "A", "relative_intensity": null, "raman_active": true, "kinetic_energy": "O 91%", "motion": "bends P₂O₇ groups"}, {"frequency_cm-1": 354, "symmetry": "B2 (∥ b)", "relative_intensity": 0, "raman_active": true, "kinetic_energy": "O 92%", "motion": "bends P₂O₇ groups"}, {"frequency_cm-1": 366, "symmetry": "B1 (∥ c)", "relative_intensity": 1, "raman_active": true, "kinetic_energy": "Li 60%, O 36%"}, {"frequency_cm-1": 366, "symmetry": "B3 (∥ a)", "relative_intensity": 2, "raman_active": true, "kinetic_energy": "Li 58%, O 38%"}, {"frequency_cm-1": 417, "symmetry": "B2 (∥ b)", "relative_intensity": 36, "raman_active": true, "kinetic_energy": "Li 59%, O 39%"}, {"frequency_cm-1": 419, "symmetry": "A", "relative_intensity": null, "raman_active": true, "kinetic_energy": "Li 60%, O 38%"}, {"frequency_cm-1": 424, "symmetry": "B3 (∥ a)", "relative_intensity": 0, "raman_active": true, "kinetic_energy": "O 75%, Li 20%", "motion": "bends P₂O₇ groups"}, {"frequency_cm-1": 426, "symmetry": "B1 (∥ c)", "relative_intensity": 0, "raman_active": true, "kinetic_energy": "O 79%, Li 17%", "motion": "bends P₂O₇ groups"}, {"frequency_cm-1": 435, "symmetry": "B3 (∥ a)", "relative_intensity": 23, "raman_active": true, "kinetic_energy": "Li 72%, O 19%"}, {"frequency_cm-1": 436, "symmetry": "B1 (∥ c)", "relative_intensity": 0, "raman_active": true, "kinetic_energy": "Li 75%, O 16%"}, {"frequency_cm-1": 476, "symmetry": "B2 (∥ b)", "relative_intensity": 3, "raman_active": true, "kinetic_energy": "O 66%, Li 29%", "motion": "bends P₂O₇ groups"}, {"frequency_cm-1": 477, "symmetry": "A", "relative_intensity": null, "raman_active": true, "kinetic_energy": "O 68%, Li 27%", "motion": "bends P₂O₇ groups"}, {"frequency_cm-1": 518, "symmetry": "B1 (∥ c)", "relative_intensity": 3, "raman_active": true, "kinetic_energy": "O 66%, P 21%", "motion": "bends P₂O₇ groups"}, {"frequency_cm-1": 522, "symmetry": "B3 (∥ a)", "relative_intensity": 3, "raman_active": true, "kinetic_energy": "O 66%, P 22%", "motion": "bends P₂O₇ groups"}, {"frequency_cm-1": 526, "symmetry": "B2 (∥ b)", "relative_intensity": 0, "raman_active": true, "kinetic_energy": "O 79%, P 21%", "motion": "bends P₂O₇ groups"}, {"frequency_cm-1": 527, "symmetry": "A", "relative_intensity": null, "raman_active": true, "kinetic_energy": "O 78%, P 22%", "motion": "bends P₂O₇ groups"}, {"frequency_cm-1": 546, "symmetry": "B1 (∥ c)", "relative_intensity": 13, "raman_active": true, "kinetic_energy": "O 76%, P 23%", "motion": "bends P₂O₇ groups"}, {"frequency_cm-1": 549, "symmetry": "B3 (∥ a)", "relative_intensity": 15, "raman_active": true, "kinetic_energy": "O 78%, P 21%", "motion": "bends P₂O₇ groups"}, {"frequency_cm-1": 561, "symmetry": "B1 (∥ c)", "relative_intensity": 40, "raman_active": true, "kinetic_energy": "O 53%, P 33%", "motion": "bends P₂O₇ groups"}, {"frequency_cm-1": 598, "symmetry": "A", "relative_intensity": null, "raman_active": true, "kinetic_energy": "O 77%, P 19%", "motion": "bends P₂O₇ groups"}, {"frequency_cm-1": 599, "symmetry": "B2 (∥ b)", "relative_intensity": 0, "raman_active": true, "kinetic_energy": "O 77%, P 18%", "motion": "bends P₂O₇ groups"}, {"frequency_cm-1": 602, "symmetry": "B3 (∥ a)", "relative_intensity": 5, "raman_active": true, "kinetic_energy": "O 62%, P 22%, Li 16%", "motion": "bends P₂O₇ groups"}, {"frequency_cm-1": 709, "symmetry": "A", "relative_intensity": null, "raman_active": true, "kinetic_energy": "P 52%, O 48%", "motion": "stretches P–O symmetrically"}, {"frequency_cm-1": 711, "symmetry": "B2 (∥ b)", "relative_intensity": 11, "raman_active": true, "kinetic_energy": "P 52%, O 48%", "motion": "stretches P–O symmetrically"}, {"frequency_cm-1": 885, "symmetry": "B1 (∥ c)", "relative_intensity": 83, "raman_active": true, "kinetic_energy": "O 80%, P 20%", "motion": "stretches P–O antisymmetrically"}, {"frequency_cm-1": 937, "symmetry": "B3 (∥ a)", "relative_intensity": 52, "raman_active": true, "kinetic_energy": "O 74%, P 25%", "motion": "stretches P–O"}, {"frequency_cm-1": 978, "symmetry": "B1 (∥ c)", "relative_intensity": 0, "raman_active": true, "kinetic_energy": "O 99%", "motion": "stretches P–O"}, {"frequency_cm-1": 978, "symmetry": "B3 (∥ a)", "relative_intensity": 0, "raman_active": true, "kinetic_energy": "O 99%", "motion": "stretches P–O"}, {"frequency_cm-1": 1011, "symmetry": "A", "relative_intensity": null, "raman_active": true, "kinetic_energy": "O 82%, P 18%", "motion": "stretches P–O symmetrically"}, {"frequency_cm-1": 1012, "symmetry": "B2 (∥ b)", "relative_intensity": 4, "raman_active": true, "kinetic_energy": "O 82%, P 18%", "motion": "stretches P–O symmetrically"}, {"frequency_cm-1": 1091, "symmetry": "B1 (∥ c)", "relative_intensity": 2, "raman_active": true, "kinetic_energy": "O 56%, P 44%", "motion": "stretches P–O antisymmetrically"}, {"frequency_cm-1": 1092, "symmetry": "B3 (∥ a)", "relative_intensity": 40, "raman_active": true, "kinetic_energy": "O 56%, P 44%", "motion": "stretches P–O antisymmetrically"}, {"frequency_cm-1": 1097, "symmetry": "B2 (∥ b)", "relative_intensity": 100, "raman_active": true, "kinetic_energy": "O 54%, P 46%", "motion": "stretches P–O antisymmetrically"}, {"frequency_cm-1": 1097, "symmetry": "A", "relative_intensity": null, "raman_active": true, "kinetic_energy": "O 54%, P 46%", "motion": "stretches P–O antisymmetrically"}, {"frequency_cm-1": 1119, "symmetry": "B1 (∥ c)", "relative_intensity": 52, "raman_active": true, "kinetic_energy": "O 56%, P 44%", "motion": "stretches P–O antisymmetrically"}, {"frequency_cm-1": 1135, "symmetry": "A", "relative_intensity": null, "raman_active": true, "kinetic_energy": "O 55%, P 45%", "motion": "stretches P–O antisymmetrically"}, {"frequency_cm-1": 1144, "symmetry": "B3 (∥ a)", "relative_intensity": 41, "raman_active": true, "kinetic_energy": "O 55%, P 45%", "motion": "stretches P–O antisymmetrically"}, {"frequency_cm-1": 1150, "symmetry": "B2 (∥ b)", "relative_intensity": 10, "raman_active": true, "kinetic_energy": "O 56%, P 44%", "motion": "stretches P–O antisymmetrically"}]}, "structure": {"cell": {"a": 6.051, "b": 9.304, "c": 13.319}, "sites": [["K", "4a", 0.1345, 0, 0], ["K", "8c", 0.1201, 0.3437, 0.1234], ["Li", "4b", 0, 0.9892, 0.25], ["P", "8c", 0.134, 0.3078, 0.8447], ["O", "4b", 0, 0.6223, 0.25], ["O", "8c", 0.0192, 0.3235, 0.5659], ["O", "8c", 0.1577, 0.1001, 0.3523], ["O", "8c", 0.1865, 0.1521, 0.8187]], "relaxed_in": "r²SCAN", "starting_structure": "a calculated one from the Materials Project"}, "ground_state": {"method": "r²SCAN", "program": "dft", "energy_above_hull_meV_per_atom": 0, "magnetic_order": "none"}, "notes_on_the_results": {"notes": ["The second strongest line, at 885 cm⁻¹, is 83% as strong as the strongest, so a small error could make them change places.", "The Born charges, as means over directions and each element's atoms, are 1.18 for K, 1.05 for Li, 3.16 for P and −1.56 for O. A line's dipole needn't follow from the mean Born charges, since their principal values run from −3.22 to −0.87 for O."]}, "run_times": {"this_property": ["r²SCAN DFPT Γ-point phonons, permittivity and Born charges with their ground state (26 atoms, 24 k-points, further k-points of its own for the field's response): 2.3 min on 16 vCPUs (Intel Xeon)."]}}